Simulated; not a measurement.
{"formula": "Ni3Pt", "space_group": "I4/mmm", "property": "magnetic moments under pressure", "method": {"name": "r²SCAN, from cells of slightly less and more volume with the shape and atoms relaxed, at 0 K", "program": "dft", "known_error": "In our tests of r²SCAN on three strongly magnetic metals, the net moment's fall with pressure was within 12% of the measured one in two of them, but three times too small in YFe₂, and in 29 crystals whose d ln m/d ln V was 1 or more, another meta-GGA found no magnetic order in half, and typically differed by a factor of two in the rest."}, "notes": ["The values leave out spin–orbit coupling.", "The remaining notes are on the crystal's structure and ground state.", "r²SCAN can give a metal moments that are too large, or that the real one lacks, and can choose the wrong order."], "values": {"log_moment_slope_with_log_volume": 0.73, "hydrostatic_bulk_modulus_GPa": 225}, "structure": {"cell": {"a": 3.629, "c": 7.211}, "sites": [["Ni", "2a", 0, 0, 0], ["Ni", "4d", 0, 0.5, 0.25], ["Pt", "2b", 0, 0, 0.5]], "relaxed_in": "r²SCAN", "starting_structure": "a calculated one from the Materials Project"}, "ground_state": {"method": "r²SCAN", "program": "dft", "energy_above_hull_meV_per_atom": 0, "magnetic_order": "ferromagnetic"}, "notes_on_the_results": {"notes": ["With 2% less and more volume (steps of 0.02 in ln V), and the shape and atoms relaxed, in the same magnetic order, the pressure changes by +4.74 and −4.28 GPa, which is a bulk modulus of 225 GPa. Each 1% of volume changes a by 0.34% and c by 0.31%.", "The integral of the spin density's size, which is 0.83 μB per atom, changes by −1.47% when squeezed and by +1.47% when stretched, so d ln m/d ln V is 0.73. The net moment changes by −0.034 and +0.035 μB per formula unit."]}, "run_times": {"this_property": ["r²SCAN relaxation in a fixed cell, 5 runs (4 atoms, 4,500 k-points, spin-polarised, 1 step): 10 to 15 s each on 16 vCPUs, summing to 66 s."]}}